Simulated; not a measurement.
{"material": "amorphous Si₃₇Y₃₄Hf₂₉ oxide", "nominal_atomic_percent": {"Hf": 10.25, "O": 64.66, "Si": 13.07, "Y": 12.01}, "how_its_cells_were_made": "The learned potential PET-MAD-S 1.6 cooled 6 melts of about 100 atoms (starting temperature 4400 to 4500 K) at 96 to 99 K/ps, with its pressure corrected to DFT's, to 45% of their starting temperature, and then to 300 K in a few ps. VASP, in r²SCAN+rVV10 without spin, then relaxed each glass's atoms and volume at 0 K. Springs kept the hot anions from pairing. So fast a quench leaves more disorder than a real glass has, and the composition may really crystallise or unmix.", "cell": "Number 4 of 6. One cell's values scatter about the glass's.", "atoms_in_the_cell": {"Hf": 11, "O": 66, "Si": 13, "Y": 12}, "structure": {"method": "A learned potential's quench, last relaxed in r²SCAN+rVV10 by our DFT code.", "cubic_cell_side_angstrom": 11.017, "positions_angstrom": {"Hf": [[3.62, 5.39, 7.84], [8.04, 1.75, 8.22], [6.52, 10.21, 9.6], [4.81, 1.28, 6.14], [0.52, 9.24, 0.8], [4.01, 9.1, 0.35], [0.01, 1.76, 10.36], [5.28, 2.72, 9.77], [6.22, 10.63, 2.47], [3.85, 3.8, 4.36], [4.35, 8.74, 7.66]], "O": [[10.06, 7.91, 1.65], [3.44, 7.26, 8.66], [7.43, 6.25, 9.87], [5.51, 0.14, 4.24], [9.03, 3.13, 7.0], [0.34, 10.27, 2.45], [2.05, 1.48, 10.61], [10.9, 9.9, 6.12], [2.82, 3.14, 1.7], [7.13, 1.37, 2.15], [4.43, 9.94, 9.35], [2.97, 4.5, 6.21], [6.1, 7.93, 4.88], [10.33, 7.73, 4.39], [6.9, 0.9, 6.7], [2.43, 7.23, 3.82], [6.87, 3.4, 8.46], [4.28, 1.54, 8.06], [3.87, 7.49, 6.01], [7.86, 3.08, 4.24], [10.2, 4.55, 3.59], [0.05, 4.54, 6.3], [0.08, 0.34, 8.79], [0.6, 3.8, 10.78], [7.89, 3.95, 2.06], [1.88, 4.26, 4.0], [2.06, 10.1, 4.76], [7.15, 6.91, 1.46], [5.61, 5.9, 6.82], [4.46, 1.56, 0.25], [1.68, 5.43, 8.69], [7.86, 5.68, 4.15], [5.45, 3.35, 2.95], [6.64, 1.15, 9.61], [1.71, 0.77, 6.76], [5.25, 7.59, 10.88], [0.88, 2.81, 8.48], [0.43, 7.26, 10.74], [0.93, 6.08, 2.01], [6.41, 8.85, 7.88], [3.29, 1.99, 4.98], [0.23, 7.35, 6.7], [2.48, 0.58, 1.97], [7.63, 9.66, 3.42], [10.19, 4.82, 8.85], [9.72, 5.34, 0.84], [10.19, 8.72, 8.8], [9.16, 2.36, 9.88], [4.06, 4.12, 9.16], [2.22, 9.42, 7.45], [5.36, 3.17, 5.71], [2.36, 8.24, 1.41], [2.04, 9.58, 10.39], [6.14, 3.96, 0.11], [4.95, 5.63, 4.24], [8.51, 10.71, 8.72], [4.57, 9.33, 2.3], [3.57, 5.92, 1.74], [7.68, 8.66, 10.33], [0.69, 1.73, 3.82], [0.11, 1.68, 1.39], [8.72, 8.57, 6.23], [8.66, 5.7, 7.04], [4.62, 10.17, 6.29], [5.86, 10.2, 0.45], [10.22, 10.48, 10.87]], "Si": [[10.3, 8.41, 5.87], [2.41, 6.85, 2.26], [8.63, 4.42, 3.52], [1.47, 10.3, 6.2], [3.01, 1.76, 0.92], [6.89, 7.37, 10.93], [0.91, 0.75, 2.57], [9.8, 4.57, 7.27], [0.72, 4.24, 9.22], [5.2, 6.7, 5.43], [6.95, 2.76, 2.85], [9.99, 10.25, 9.25], [10.7, 6.56, 0.97]], "Y": [[6.95, 9.9, 5.66], [8.42, 7.67, 3.25], [3.79, 9.12, 4.3], [7.07, 4.25, 6.27], [1.3, 2.68, 5.78], [8.28, 7.59, 8.22], [1.23, 7.7, 8.72], [8.25, 4.3, 10.59], [5.54, 5.29, 1.77], [0.76, 3.73, 2.15], [2.54, 0.37, 8.81], [0.78, 6.02, 4.82]]}}, "density": {"method": "The volume that VASP's r²SCAN+rVV10 gave after the learned potential's quench.", "known_error": "It was 4% from the measured density (root mean square) in 45 oxide glasses and dense films.", "g_per_cm3": 5.53}, "thermal_conductivity": {"method": "Calculated by the harmonic theory of Allen and Feldman, in r²SCAN+rVV10 without spin, by our plane-wave PAW DFT code. That relaxed the cell's atoms again at its volume, to 0.003 eV/Å, and found its force constants by perturbation theory, at 500 eV and Γ. They were interpolated to 4×4×4 wavevectors, with the long-ranged forces of the Born charges. A mode's diffusivity sums its couplings to the others by the heat flux, and we gave that sum's delta function a Gaussian's standard deviation of 1.2 meV, which is four spacings of the lower half of the modes. The modes have Bose–Einstein statistics, and the structure is frozen at every temperature. Anharmonicity, the long free paths of sound waves, any electrons' heat and a film's interfaces are left out.", "known_error": "It usually reads low, and it failed its check on films. For about 55 bulk oxide glasses at room temperature, it gave a median 0.8 of the measured value, and 0.65 to 1.1 for eight in ten. About a quarter of those were measured as diffusivities, which we multiplied by our own heat capacities. For 19 oxide and nitride films the median was 0.8 too, but that range was 0.5 to 1.6, and it predicted the changes between one laboratory's films no better than assuming none. In–Zn and In–Ga–Zn oxides read 0.45 to 0.75, and no oxide of Hf or Zr could be checked. Other temperatures are nearly unchecked, and the cold values can be much lower still, as Si₃N₄'s was at 100 K.", "at_300_k_w_per_m_k": 0.693, "along_x_y_and_z_at_300_k_w_per_m_k": [0.698, 0.712, 0.668], "by_temperature_w_per_m_k": {"100 K": 0.375, "150 K": 0.499, "200 K": 0.586, "250 K": 0.648, "300 K": 0.693, "400 K": 0.751, "500 K": 0.785, "600 K": 0.806}}, "dielectric_response": {"method": "Perturbation theory in r²SCAN+rVV10 by our DFT code, on a shifted 2×2×2 mesh, with the ions' part from the harmonic modes at Γ. One soft mode can dominate that part in a cell.", "known_error": "These weren't themselves checked against measurements. In 356 oxide cells both constants were a median 2% above those of a method in VASP, whose static constant erred by about 25% against measured oxides. That one was 1.6 to 1.8 times too high for five of nine films with much La or Zr, and only 0.4 to 0.6 of the four highest measured constants, those of Nb₂O₅, SrTa₂O₆, LaLuO₃ and a bismuth borate.", "electronic_dielectric_constant": 3.4, "static_dielectric_constant": 13.5, "mean_born_charges_e": {"Hf": 4.68, "O": -2.11, "Si": 3.23, "Y": 3.8}}, "run_times": ["r²SCAN+rVV10 relaxation, perturbation theory with a field and Allen–Feldman sums in our DFT code (102 atoms): 1,065 s on 16 vCPUs (AMD EPYC)."]}